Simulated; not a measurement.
{"formula": "La6Mg23Sb", "space_group": "Fm-3m", "property": "surface energy and work function", "of": {"face": "(1 0 0)", "terminations": ["4 Mg, with 4 Mg at 0.71 Å and La at 1.37 Å beneath it as cut", "La4Mg3Sb, with 4 Mg at 1.82 Å beneath it as cut"]}, "method": {"name": "r²SCAN on a slab", "program": "dft", "known_error": "In our r²SCAN tests, work functions were 0.2 eV too low on average and up to 0.7 (37 faces of 16 crystals), and five elements' mean surface energies within 21% of measurement; compounds' are untested."}, "notes": ["The surface stress is rough: in our test on one face of a metal, it went from 0.8 to 1.9 N/m with the mesh and the thickness.", "The slab's two sides differ, so its energy and stress are their means, and any pair of numbers is in the order of the terminations.", "The slab is bare and stoichiometric. A learned potential (PET-OMat) chose its cut and starting positions, from which r²SCAN relaxed it, with its middle held. A reconstruction may have been missed, and no other thickness was tried.", "The values leave out spin–orbit coupling."], "values": {"mean_surface_energy_J_per_m2": 0.85, "work_function_eV": [3.44, 3.18], "mean_tensile_surface_stress_averaged_over_directions_N_per_m": 0.6, "outer_atoms_move_out_from_slab_middle_A": [{"Mg": -0.15}, {"La": -0.1, "Mg": {"least": -0.17, "greatest": 0.04}, "Sb": 0.3}]}, "structure": {"cell": {"a": 14.712}, "sites": [["La", "24e", 0.2832, 0, 0], ["Mg", "4a", 0, 0, 0], ["Mg", "24d", 0, 0.25, 0.25], ["Mg", "32f", 0.1239, 0.1239, 0.1239], ["Mg", "32f", 0.328, 0.328, 0.328], ["Sb", "4b", 0.5, 0.5, 0.5]], "relaxed_in": "r²SCAN", "starting_structure": "a measured one from the Crystallography Open Database", "slab": {"atoms": 60, "thickness_A": 14.7, "surface_cell": {"a": 10.4, "b": 10.4, "gamma": 90.0}}}, "ground_state": {"method": "r²SCAN", "program": "dft", "energy_above_hull_meV_per_atom": 0, "magnetic_order": "none"}, "notes_on_the_results": {"notes": ["The cut breaks 18.5 La–Mg (3.48 to 3.71 Å), 11.1 Mg–Mg (3.01 to 3.19 Å) and 0.9 La–Sb (3.19 Å) bonds per nm², besides 3.7 Mg–Mg (3.65 Å) contacts, for the two new faces together.", "Another cut of this face gives 0.92 J/m², as the mean of its two sides."]}, "run_times": {"this_property": ["The learned potential PET-OMat, first guess at the structure, which DFT may not use (30 atoms): 7 s on 4 vCPUs (AMD EPYC).", "The learned potential PET-OMat, screening and relaxations of candidate slabs, 4 runs: from 41 s (at most 112 atoms, 1 face) to 2.4 min (at most 192 atoms, 4 faces) on 16 vCPUs, summing to 5.2 min.", "r²SCAN relaxation in a fixed cell, 6 runs (60 atoms, cell with vacuum): from 44 s (16 k-points, 5 steps) to 4.0 min (12 k-points, 5 steps) on 16 vCPUs, summing to 12 min.", "r²SCAN single point, 9 runs: from 71 s (60 atoms, 36 k-points, cell with vacuum) to 3.9 min (30 atoms, 312 k-points) on 16 vCPUs (Intel Xeon), summing to 23 min.", "Together these used 11 vCPU-hours.", "These runs were for 6 cuts of its faces together."]}}